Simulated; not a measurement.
{"formula": "CsGeB3O7", "space_group": "Pna2_1", "property": "the gap, split-off energies, and Rashba and valley splittings of an insulator", "method": {"name": "a study of the band edges with spin–orbit coupling, starting from the crystal as relaxed in r²SCAN", "program": "dft", "settings": {"functional": "r2SCAN"}, "run_in": "r²SCAN with spin–orbit coupling", "as_run": ["The DFT code calculated the crystal again in r²SCAN with spin–orbit coupling, self-consistently and with no atom moved."], "in_general": "The DFT code finds the band edges self-consistently with spin–orbit coupling, on the ground state's structure. A Rashba or other linear coefficient is half the slope at which the spins' branches part, from where time reversal joins them. In r²SCAN, split-off energies lie typically 5% under the measurements in Carrier and Wei (arXiv:cond-mat/0403409). One giant Rashba splitting matches Sakano's photoemission (arXiv:1205.3005). The gaps are too narrow. The DFT code gives the levels and spins. Our own scripts take their differences and slopes, and take the crystal field out of a split-off energy by Hopfield's model."}, "notes": ["The DFT code calculated the crystal again in r²SCAN with spin–orbit coupling, self-consistently and with no atom moved."], "structure": {"cell": {"a": 9.58, "b": 9.855, "c": 7.018}, "sites": [["Cs", "4a", 0.0035, 0.1723, 0], ["Ge", "4a", 0.2275, 0.3891, 0.4876], ["B", "4a", 0.0411, 0.718, 0.9531], ["B", "4a", 0.1517, 0.5644, 0.1919], ["B", "4a", 0.1733, 0.509, 0.8612], ["O", "4a", 0.0744, 0.6741, 0.1477], ["O", "4a", 0.0932, 0.6159, 0.8129], ["O", "4a", 0.1043, 0.8507, 0.9147], ["O", "4a", 0.1095, 0.2625, 0.4307], ["O", "4a", 0.1856, 0.5459, 0.3802], ["O", "4a", 0.1997, 0.4767, 0.0523], ["O", "4a", 0.2356, 0.4222, 0.7346]], "relaxed_in": "r²SCAN", "starting_structure": "a measured one from the Crystallography Open Database"}, "values": {"band_gap_with_spin–orbit_coupling_in_r²SCAN_in_eV": 5.52, "split-off_energy_of_the_valence_edge_in_r²SCAN_in_eV": null, "spin_splitting_at_the_valence_edge_in_r²SCAN_in_meV": 0, "linear_coefficient_of_the_valence_edge's_spin_splitting_in_r²SCAN_in_eV_Å": 0.0, "share_of_Rashba's_pattern_in_the_valence_edge's_spins_in_r²SCAN_in_%": 0, "share_of_the_valence_edge's_spins_on_one_axis_in_r²SCAN_in_%": null, "overall_share_of_the_valence_edge's_spins_on_one_axis_in_r²SCAN_in_%": null, "split-off_energy_of_the_conduction_edge_in_r²SCAN_in_eV": null, "spin_splitting_at_the_conduction_edge_in_r²SCAN_in_meV": 0, "linear_coefficient_of_the_conduction_edge's_spin_splitting_in_r²SCAN_in_eV_Å": 0.0, "share_of_Rashba's_pattern_in_the_conduction_edge's_spins_in_r²SCAN_in_%": 0, "share_of_the_conduction_edge's_spins_on_one_axis_in_r²SCAN_in_%": null, "overall_share_of_the_conduction_edge's_spins_on_one_axis_in_r²SCAN_in_%": null, "valley_splitting_of_the_valence_edge_in_r²SCAN_in_meV": 0}, "notes_on_the_results": {"notes": ["Band gap with the coupling: 5.52 eV, direct, at Γ, against 5.52 eV without it.", "Without the coupling, neither edge is a threefold level that lies clear of the other bands, so no split-off energy is given.", "Spins at the valence edge: the band's two branches lie within 1 meV of each other. Near Γ they have no splitting that is linear in k, or one with a coefficient under 0.05 eV Å.", "Spins at the conduction edge: the band's two branches lie within 1 meV of each other. Near Γ they have no splitting that is linear in k, or one with a coefficient under 0.05 eV Å."]}, "run_times": {"this_calculation": ["r²SCAN+SOC single point with band energies (48 atoms, 16 k-points, with a search for the band edges over many further k-points): 6.0 min on 16 vCPUs (Intel Xeon)."]}}